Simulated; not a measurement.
{"formula": "CaMgGeO4", "space_group": "Pnma", "property": "band gap under pressure", "method": {"name": "r²SCAN, from cells of slightly less and more volume with the shape and atoms relaxed, at 0 K", "program": "dft", "known_error": "In our tests of r²SCAN on nine mostly stiff crystals without moments, the gap's dE/d ln V was on average 1.0 eV from the measured one and its dE/dP 7 meV per GPa, though a soft crystal's error per GPa can be many times that."}, "notes": ["The remaining notes are on the crystal's structure and ground state.", "The gap in r²SCAN is typically 20 to 30% too narrow, by our tests."], "structure": {"cell": {"a": 11.241, "b": 6.379, "c": 4.993}, "sites": [["Ca", "4c", 0.2255, 0.25, 0.488], ["Mg", "4a", 0, 0, 0], ["Ge", "4c", 0.42, 0.25, 0.9214], ["O", "4c", 0.0577, 0.25, 0.7559], ["O", "4c", 0.4209, 0.25, 0.2693], ["O", "8d", 0.1474, 0.5319, 0.2645]], "relaxed_in": "r²SCAN", "starting_structure": "a calculated one from the Materials Project"}, "values": {"gap_slope_with_pressure_meV_per_GPa": 33.1, "gap_slope_with_log_volume_eV": -3.43, "least_direct_gap_slope_with_log_volume_eV": -3.18, "hydrostatic_bulk_modulus_GPa": 104}, "ground_state": {"method": "r²SCAN", "program": "dft", "energy_above_hull_meV_per_atom": 0, "band_gap_eV": 4.45, "magnetic_order": "none"}, "notes_on_the_results": {"notes": ["With 2% less and more volume (steps of 0.02 in ln V), and the shape and atoms relaxed, the pressure changes by +2.17 and −1.98 GPa, which is a bulk modulus of 104 GPa. Each 1% of volume changes a by 0.42%, b by 0.35% and c by 0.23%.", "The r²SCAN gap changes by +69 meV when squeezed and by −69 meV when stretched, so dE/d ln V is −3.43 eV and dE/dP is 33.1 meV per GPa.", "The least direct gap changes by +64 meV when squeezed and by −63 meV when stretched, so its dE/d ln V is −3.18 eV and its dE/dP is 30.7 meV per GPa."]}, "run_times": {"this_property": ["r²SCAN relaxation in a fixed cell, 6 runs (28 atoms, 120 k-points): from 15 s (2 steps) to 33 s (4 steps) on 16 vCPUs (AMD EPYC), summing to 2.5 min.", "r²SCAN single point with band energies, 3 runs (28 atoms, 24 k-points): from 10 s (bands at 41 k-points) to 13 s (bands at 40 k-points) on 16 vCPUs (AMD EPYC), summing to 35 s.", "Together these used 50 vCPU-minutes."]}}